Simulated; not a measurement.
{"formula": "In5S8", "space_group": "F-43m", "property": "surface energy and work function", "of": {"face": "(1 1 1)", "terminations": ["half a plane of S, with In at 0.83 Å beneath it as cut", "half a plane of S, with 3 In at 1.54 Å beneath it as cut"]}, "method": {"name": "r²SCAN on a slab", "program": "dft", "known_error": "In our r²SCAN tests, work functions were 0.2 eV too low on average and up to 0.7 (37 faces of 16 crystals), and five elements' mean surface energies within 21% of measurement; compounds' are untested."}, "notes": ["The surface stress is rough: in our test on one face of a metal, it went from 0.8 to 1.9 N/m with the mesh and the thickness.", "The cut leaves half of one plane on each side, and a face that ends in a whole plane can have very different values.", "The cut breaks 12.0 In–S (2.50 to 2.68 Å) bonds per nm², for the two new faces together.", "The slab's two sides differ, so its energy and stress are their means, and any pair of numbers is in the order of the terminations.", "The slab is bare and stoichiometric. A learned potential (PET-OMat) chose its cut and starting positions, from which r²SCAN relaxed it, with its middle held. A reconstruction may have been missed, and no other thickness was tried."], "caution": "Some of these results are doubtful; see the notes after them.", "values": {"mean_surface_energy_J_per_m2": 0.3, "work_function_eV": null, "mean_tensile_surface_stress_averaged_over_directions_N_per_m": 0.2, "outer_atoms_move_out_from_slab_middle_A": [{"S": 0.4}, {"S": {"least": -0.11, "greatest": 0.06}}]}, "structure": {"cell": {"a": 10.748}, "sites": [["In", "4a", 0, 0, 0], ["In", "16e", 0.3821, 0.3821, 0.3821], ["S", "16e", 0.1341, 0.1341, 0.1341], ["S", "16e", 0.6221, 0.6221, 0.6221]], "relaxed_in": "r²SCAN", "starting_structure": "a calculated one from the Alexandria database", "slab": {"atoms": 26, "thickness_A": 12.4, "surface_cell": {"a": 7.6, "b": 7.6, "gamma": 120.0}}}, "ground_state": {"method": "r²SCAN", "program": "dft", "energy_above_hull_meV_per_atom": 94, "magnetic_order": "ferromagnetic"}, "notes_on_the_results": {"notes": ["The crystal has next to no gap, but the slab has one of 1.10 eV, and its Fermi level is taken at the middle of that. So its levels are unreliable, and aren't given as values.", "Relaxing forms new S–S bonds of 2.15 Å.", "It moves In atoms by up to 2.0 Å, so the values are of a face that has rearranged, and may no longer end as it was cut.", "The slab loses the crystal's weak moments, of up to 0.18 μB, so its energy is counted from the crystal without them. A run can lose moments even where they would lower its energy, so a slab with moments may be lower.", "The atoms of so soft a crystal can stay where the learned potential left them, with forces under the limit, so the outer atoms' moves are unsure.", "Another cut of this face gives 0.2 J/m², as the mean of its two sides.", "The remaining notes are on the crystal's structure and ground state.", "DFT often gives a metal weak moments that the real one lacks, so this one's may not be real."]}, "run_times": {"this_property": ["The learned potential PET-OMat, first guess at the structure, which DFT may not use (13 atoms): 8 s on 4 vCPUs (AMD EPYC).", "The learned potential PET-OMat, screening and relaxations of candidate slabs, 3 runs (at most 96 atoms): from 1.9 min to 2.2 min (both of those: 1 face) on 16 vCPUs (AMD EPYC), summing to 6.2 min.", "r²SCAN relaxation in a fixed cell, 7 runs (spin-polarised, cell with vacuum): from 28 s (26 atoms, 25 k-points, 4 steps) to 12 min (65 atoms, 15 k-points, 8 steps) on 16 vCPUs (Intel Xeon), summing to 39 min.", "r²SCAN single point, 10 runs: from 34 s (26 atoms, 64 k-points, spin-polarised, cell with vacuum) to 16 min (65 atoms, 32 k-points, spin-polarised, cell with vacuum) on 16 vCPUs (Intel Xeon), summing to 35 min.", "r²SCAN single point (13 atoms, 704 k-points): 2.3 min on 4 vCPUs (Intel Xeon).", "r²SCAN single point with band energies, 3 runs (cell with vacuum): from 64 s (26 atoms, 64 k-points, bands at 10 k-points, spin-polarised) to 2.8 min (52 atoms, 40 k-points, bands at 14 k-points) on 16 vCPUs (Intel Xeon), summing to 5.0 min.", "Together these used 23 vCPU-hours.", "These runs were for 4 cuts of its faces together."]}}